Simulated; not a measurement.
{"formula": "BaCuAl2", "space_group": "R3m", "property": "orbital make-up of the electronic states", "method": {"name": "r²SCAN, with Löwdin's projections of the states", "program": "our DFT code", "known_error": "In our tests on 61 crystals, our DFT code and VASP agreed within 0.05 eV on a centre and 1 point on a share nine times in ten, but another choice of orbitals often changes a share by 10 to 60% of itself, and typically moves a centre by 0.1 eV, or by 0.3 for an early metal's d and 0.7 for a metal's p."}, "notes": ["Our DFT code projects the states on free atoms' orbitals, made orthogonal by Löwdin's method, and our own script averages over energy, so counts and shares are approximate.", "A shell's centre is the mean energy of the middle 80% of its filled states, over all its element's atoms, and its marks are the means around their 10% and 90% points. Its count includes its share of the bonds, so a formally empty shell has one too.", "Energies are from the Fermi level, and states are counted down to −12 eV, or −17 for Ba 5p and Al 3p. A shell may have gaps between its marks, so its centre is a mean and needn't be a level. Weight in a distant band can pull a mark far out, and the centre too.", "Densities of states are of both spins, and are converged to about 5%, except beside narrow peaks and in dips. Those at the Fermi level are averaged over about 0.1 eV, so beside a steep edge they take in its tail.", "The rest of the states lies in shells that aren't named, such as most elements' outer s, or in no orbital, as between the atoms. Most metals' empty p shells aren't projected on, so their neighbours' counts and shares take in part of that weight.", "The empty d shell of Ba is projected on for the shares, and not for the counts.", "The d shell of Ba is wide enough to take in part of the neighbours' states, so its weight at the Fermi level can be too high.", "These states are calculated without spin–orbit coupling, which would split Ba 5p."], "caution": "The crystal's structure or ground state is in some doubt; see the notes after the results.", "structure": {"cell": {"a": 4.32, "c": 18.508}, "sites": [["Ba", "3a", 0, 0, 0], ["Cu", "3a", 0, 0, 0.18], ["Al", "3a", 0, 0, 0.5233], ["Al", "3a", 0, 0, 0.804]], "relaxed_in": "r²SCAN", "starting_structure": "a calculated one from the Alexandria database"}, "values": {"filled_shells": {"Ba 5p": {"electrons_per_atom": 6.0, "centre_eV": -13.9, "lower_mark_eV": -14.1, "upper_mark_eV": -13.7}, "Cu 3d": {"electrons_per_atom": 9.7, "centre_eV": -3.55, "lower_mark_eV": -4.2, "upper_mark_eV": -2.9}, "Al 3p": {"electrons_per_atom": 2.7, "centre_eV": -2.64, "lower_mark_eV": -6.7, "upper_mark_eV": -0.4}}, "states_at_the_fermi_level_per_eV_per_atom": 0.55, "mean_states_per_eV_per_atom_in_ranges_from_the_fermi_level": {"−1.5 to 0 eV": 0.52, "−0.3 to 0 eV": 0.6, "0 to 0.3 eV": 0.45, "0 to 1.5 eV": 0.47}, "shares_at_the_fermi_level_percent": {"Al 3p": 45, "Ba 5d": 38, "Cu 3d": 4, "the rest": 13}, "states_at_the_fermi_level_per_eV_per_atom_of_its_element": {"Ba 5d": 0.85, "Cu 3d": 0.088, "Al 3p": 0.49}}, "ground_state": {"method": "r²SCAN", "program": "our DFT code", "energy_above_hull_meV_per_atom": 69, "magnetic_order": "ferromagnetic", "kind_of_order_is_decided_in_this_method": false}, "notes_on_the_results": {"notes": ["Within 1.5 eV of the Fermi level the density of states, per eV and atom and averaged over about 0.1 eV, is highest (0.66) at +1.00 eV. It stays above half of that from +0.43 to +1.23 eV. Within 1.5 eV of the Fermi level it is lowest (0.24) at +1.40 eV.", "The remaining notes are on the crystal's structure and ground state.", "The crystal lies 69 meV per atom above another structure of this formula, one built by analogy with a form of MgCuAl₂, in space group Cmcm.", "The magnetic order is undecided, since no order with opposed spins was tried. DFT often gives a metal weak moments that the real one lacks, so this one's may not be real."]}, "run_times": {"this_property": ["Our DFT code, r²SCAN single point with density of states, 4 runs (4 atoms, 18×18×18 k-mesh for the density of states, spin-polarised): from 36 s to 70 s (both of those: 10×10×10 k-mesh) on 16 vCPUs, summing to 3.4 min.", "Of these, the runs added for the analysis of the shells (methods run: r²SCAN) used 32 vCPU-minutes.", "Of these, the runs added for the analysis of the Fermi level (methods run: r²SCAN) used 22 vCPU-minutes.", "A calculation may also rest on runs that weren't added for it."]}}